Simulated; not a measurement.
{"formula": "KVBr3", "space_group": "P6_3/mmc", "property": "magnetic ground state among collinear orders", "method": {"name": "r²SCAN+U+rVV10 (U = 1 eV on V)", "program": "dft", "known_error": "On oxides and halides with a U in our tests, it told rightly whether a magnet has a net moment or is an antiferromagnet in 158 of 184, missed measured ordered moments by 0.3 μB on average, and gave an order to 10 of 11 that really have none. Its competing phases and elements may have used any of our builds. Put on one zero, their energies agreed within 0.13 meV per atom in nine of ten, but about one magnetic run in fifty ended in another state."}, "notes": ["The moments are spins alone, and a site's is that within a sphere whose radius is about 0.4 of its atom's shortest bond.", "In our tests on five chlorides and bromides, the gap in r²SCAN with a U was up to 1.5 eV too narrow."], "caution": "Some of these results are doubtful; see the notes after them.", "structure": {"cell": {"a": 7.314, "c": 6.231}, "sites": [["K", "2c", "1/3", "2/3", 0.25], ["V", "2a", 0, 0, 0], ["Br", "6h", 0.8328, 0.6656, 0.25]], "relaxed_in": "r²SCAN+U+rVV10 (U = 1 eV on V)", "starting_structure": "a guess, made by putting other elements into another crystal's structure, and relaxing or resizing it with learned potentials"}, "values": {"magnetic_order": "antiferromagnetic", "kind_of_order_is_decided_in_this_method": true, "net_moment_μB_per_formula_unit": 0.0, "site_moments_μB": {"V": [2.53, -2.53]}, "list_of_orders": [{"order": "the ground state's order (spins opposed in all of the V–V pairs at 3.19 Å and 2/3 at 7.29 Å)", "energy_meV_per_magnetic_atom": -87}, {"order": "spins opposed in all of the V–V pairs at 3.19 Å and none at 7.29 Å", "energy_meV_per_magnetic_atom": -86}, {"order": "spins opposed in half of the V–V pairs at 3.19 Å and 2/3 at 7.29 Å", "energy_meV_per_magnetic_atom": -45}, {"order": "spins opposed in half of the V–V pairs at 3.19 Å and none at 7.29 Å", "energy_meV_per_magnetic_atom": -44}, {"order": "parallel spins", "energy_meV_per_magnetic_atom": 0}]}, "ground_state": {"method": "r²SCAN+U+rVV10", "program": "dft", "energy_above_hull_meV_per_atom": 19}, "notes_on_the_results": {"notes": ["By their coarse meshes of k-points, the list's energies can be several meV off.", "The crystal lies 19 meV per atom above another structure of this formula, one built by analogy with a form of KMnBr₃, in space group Pnma.", "Spins are opposed in all of the V–V pairs at 3.12 Å. The spins form alternating (102) layers, 2.8 Å apart.", "This is the lowest state found from seven collinear starts. The list's distances and energies, per V, are from rougher runs with fewer k-points, on the structure relaxed from parallel spins. With the two compared states relaxed and with the full k-points, this state lies 97 meV per V below parallel spins. The list leaves out further states, from −0.7 up."]}}